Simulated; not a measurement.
{"formula": "V3Ni", "space_group": "Pm-3n", "property": "dilute substitutional solute", "of": {"solute": "Cu"}, "method": {"name": "r²SCAN supercell, relaxed in a fixed cell and corrected for its strain", "program": "dft", "known_error": "In pure non-magnetic metals, plain r²SCAN missed 22 measured heats of solution by 0.13 eV on average and up to 0.5, 32 changes of volume by 0.6 Å³ and up to 3.8, with transition metals' the worst, and 18 bindings with a vacancy by 0.07 eV and up to 0.2, and all three heats at saturation were 0.3 to 0.7 eV too high; no compound was checked; no magnet was checked in this functional."}, "notes": ["One atom of Cu took the place of one of Ni or V in an antiferromagnetic supercell of 64 atoms that repeats every 9.3 Å, and the atoms were relaxed in the fixed cell. Each of three unlike sites was calculated."], "caution": "Some of these results are doubtful; see the notes after them.", "values": {"heat_of_solution_from_its_element_eV": null, "heat_of_solution_at_saturation_eV": null, "change_of_volume_Å3_per_solute_atom": null}, "structure": {"cell": {"a": 4.641}, "sites": [["V", "6c", 0.25, 0, 0.5], ["Ni", "2a", 0, 0, 0]], "relaxed_in": "r²SCAN", "starting_structure": "a calculated one from the Materials Project"}, "ground_state": {"method": "r²SCAN", "program": "dft", "energy_above_hull_meV_per_atom": 0, "magnetic_order": "antiferromagnetic"}, "notes_on_the_results": {"notes": ["With the Cu on V, a check fails. It changes the moments of atoms over 5.2 Å away by up to 0.8 μB, so the supercell has left the crystal's magnetic state. So the numbers below are only as calculated, and none counts as a value.", "Its heat of solution on Ni is 0.11 eV, counted from fcc Cu (space group Fm-3m). That is for the growth of the host that favours the solute most, with a chemical potential, counted from the element at 0 K, of −0.68 eV for Ni, in equilibrium with elemental V. The heat would be 0.57 eV on V and 0.61 eV on V, in the growth that favours each. So those differences needn't be site preferences. The Cu prefers the site of Ni to that of V by 0.60 eV where the host is grown poorest in Ni, and the site of Ni to that of V by 0.06 eV where it is poorest in V. None of the compounds of Cu that were calculated would form first in that growth, so the heat at saturation is the same. The higher the heat at saturation, the less dissolves.", "With the Cu on Ni, relaxing moves the nearest atoms: 12 V by 0.02 Å outwards. The Cu stays on the site, and as nearest neighbours has 12 V at 2.61 Å. By the cell's stress and the host's bulk modulus, each atom of Cu would swell the crystal by 1.6 Å³, or 13% of a mean atom's volume. The Cu has next to no moment.", "On V the Cu would change the volume by −1.9 Å³, and has 10 V at 2.43 to 2.81 Å and 4 Ni at 2.61 Å.", "No site between the atoms was calculated. Each cell was relaxed again after the Cu had been pushed 0.3 Å off its place, so that no symmetry could hold it. That gained no more than 0.02 eV. A lower form may still have been missed. Zero-point motion and the entropy of vibrations are left out.", "The remaining notes are on the crystal's structure and ground state.", "DFT often gives a metal weak moments that the real one lacks, so this one's may not be real."]}, "run_times": {"this_property": ["Choice of a supercell: 3 s on 16 vCPUs (AMD EPYC).", "r²SCAN single point, 12 runs (spin-polarised): from 28 s (8 atoms, 2,048 k-points) to 25 min (64 atoms, 256 k-points) on 16 vCPUs (AMD EPYC), summing to 89 min.", "r²SCAN relaxation in a fixed cell, 9 runs (64 atoms, 3×3×3 k-mesh, spin-polarised): from 3.1 min (4 steps) to 28 min (5 steps) on 16 vCPUs (AMD EPYC), summing to 1.8 h.", "Together these used 53 vCPU-hours.", "Its runs, timed or not, include those on the perfect crystal, but not any shared ones behind its elements' energies and its competing phases."]}}